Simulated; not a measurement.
{"formula": "LiAlGe", "space_group": "F-43m", "property": "dielectric response", "method": {"name": "r²SCAN perturbation theory, at 0 K", "program": "dft", "known_error": "In our tests against measurements, in r²SCAN, electronic permittivities of main-group and closed-shell compounds were typically 4% too high (65 crystals), and static ones under 20 were 4% off (85, mostly measured at room temperature)."}, "notes": ["The indices and the reflectance, at normal incidence, hold well below the gap and above the vibrations, and the polarisability is by Clausius and Mossotti's relation.", "The listed frequencies are harmonic, at Γ and transverse, with each degenerate set given once. Stability away from Γ wasn't calculated.", "The static permittivity is for a cell that keeps its shape, so it leaves out any part from a piezoelectric strain."], "caution": "Some of these results are doubtful; see the notes after them.", "values": {"static_permittivity": 16.9, "electronic_permittivity": 13.5, "ionic_permittivity": 3.42, "refractive_index": 3.67, "principal_refractive_indices": [3.673, 3.673, 3.673], "birefringence": 0.0, "reflectance_below_the_gap": 0.327, "electronic_polarisability_Å3_per_formula_unit": 10.2, "static_permittivity_tensor": [[16.9, 0, 0], [0, 16.9, 0], [0, 0, 16.9]], "electronic_permittivity_tensor": [[13.5, 0, 0], [0, 13.5, 0], [0, 0, 13.5]], "born_charges_e": [{"site": "Li", "mean": 0.96}, {"site": "Al", "mean": 1.71}, {"site": "Ge", "mean": -2.66}], "infrared_active_frequencies_cm-1": [299, 346], "permittivity_that_each_adds": [3.18, 0.24], "other_optical_frequencies_cm-1": [], "highest_polar_longitudinal_frequency_cm-1": 354}, "structure": {"cell": {"a": 5.968}, "sites": [["Li", "4a", 0, 0, 0], ["Al", "4b", 0.5, 0.5, 0.5], ["Ge", "4c", 0.25, 0.25, 0.25]], "relaxed_in": "r²SCAN", "starting_structure": "a measured one from the Crystallography Open Database"}, "ground_state": {"method": "r²SCAN", "program": "dft", "energy_above_hull_meV_per_atom": 0, "magnetic_order": "none"}, "notes_on_the_results": {"notes": ["The k-mesh may be coarse for the vibrations. It wasn't refined further, since a small error in their forces would change the static permittivity by under 4%.", "Of the 3.42 that the ions add to the mean permittivity, 3.18 comes from the vibration at 299 cm⁻¹ (kinetic energy 54% Al, 32% Ge and 14% Li). The polar vibrations' mean frequency, weighted by what each adds and taken over inverse squares, is 302 cm⁻¹.", "The lowest optical vibration's kinetic energy is 54% Al, 32% Ge and 14% Li, and the highest one's 80% Li and 20% Al.", "With so narrow a gap the electronic permittivity can be far off.", "The remaining notes are on the crystal's structure and ground state.", "Learned potentials relaxed some other structures of this formula and put them higher, and DFT didn't calculate them, so one may still be lower.", "In r²SCAN, a gap as narrow as this crystal's is often half the real one, or less."]}, "run_times": {"this_property": ["r²SCAN DFPT Γ-point phonons, permittivity and Born charges with their ground state (3 atoms, 7×7×7 k-mesh, 10×10×10 k-mesh for the density and further k-points of its own for the field's response): 20 s on 4 vCPUs (AMD EPYC)."]}}